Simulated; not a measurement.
{"formula": "Ba3Ge6O12N2", "space_group": "P-3", "property": "Seebeck coefficient against doping and temperature", "of": {"carriers": "holes"}, "method": {"name": "Boltzmann equation at a constant relaxation time, on HSE06's bands with spin–orbit coupling, as our own script fitted them to its levels and r²SCAN's", "program": "The DFT code and BoltzTraP2 26.3.1", "known_error": "In our only tests with gaps over 1 eV in r²SCAN, on three oxides and TiCoSb, whose gaps reach 2.2 eV, it fell short of all 14 measured coefficients, typically by a third."}, "notes": ["BoltzTraP2 interpolated the bands from 64 k-points that symmetry leaves distinct, and misses further points near the edges by about 2 meV.", "Each mass is that of one parabolic band with as many holes and the same conductivity or Seebeck coefficient.", "The values without an axis are for grains of all orientations side by side.", "While one sign of carrier conducts, the coefficient depends on how the relaxation time changes with energy, and not on its length. The second set of values has scattering in proportion to the density of states, which in doped crystals missed measurements by more, nearly always falling short, and sometimes had the wrong sign.", "Doping only moves the Fermi level in the static crystal's bands, which is crude at 10²¹ per cm³. Phonon drag and polarons are left out, and whether the crystal can be so doped or so heated isn't calculated.", "The remaining notes are on the crystal's structure and ground state.", "The gap in r²SCAN is typically 20 to 30% too narrow, by our tests."], "caution": "Some of these results are doubtful; see the notes after them.", "values": {"net_doping_per_cm3": [1e+18, 1e+19, 1e+20, 1e+21], "seebeck_coefficient_microvolt_per_K": {"300 K": [701, 503, 310, 134], "600 K": [774, 575, 377, 180], "900 K": [802, 603, 405, 205]}, "seebeck_coefficient_with_scattering_by_density_of_states_microvolt_per_K": {"300 K": [588, 391, 204, 76], "600 K": [715, 517, 321, 143], "900 K": [769, 571, 373, 182]}, "seebeck_coefficient_by_axis_microvolt_per_K": {"a": {"300 K": [681, 483, 290, 114], "600 K": [760, 562, 364, 170], "900 K": [801, 602, 404, 208]}, "c": {"300 K": [720, 522, 328, 148], "600 K": [783, 585, 386, 188], "900 K": [802, 604, 405, 204]}}, "conductivity_over_relaxation_time_1e18_per_ohm_m_s": {"300 K": [0.0072, 0.072, 0.69, 5.7], "600 K": [0.0047, 0.047, 0.47, 4.2], "900 K": [0.0035, 0.035, 0.34, 3.2]}, "conductivity_over_relaxation_time_by_axis_1e18_per_ohm_m_s": {"a": {"300 K": [0.0052, 0.052, 0.49, 3.6], "600 K": [0.0029, 0.029, 0.29, 2.5], "900 K": [0.0021, 0.021, 0.21, 1.9]}, "c": {"300 K": [0.011, 0.11, 1.1, 9.9], "600 K": [0.0083, 0.083, 0.82, 7.6], "900 K": [0.0063, 0.063, 0.62, 5.8]}}, "fermi_level_below_the_valence_band_top_eV": {"300 K": [-0.14, -0.08, -0.02, 0.06], "600 K": [-0.35, -0.23, -0.11, 0.02], "900 K": [-0.58, -0.4, -0.23, -0.04]}, "conductivity_mass_in_electron_masses": {"300 K": [3.9, 3.9, 4.1, 4.9], "600 K": [6.0, 6.0, 6.1, 6.8], "900 K": [8.1, 8.1, 8.2, 8.9]}, "seebeck_mass_in_electron_masses": {"300 K": [5.0, 5.0, 5.1, 5.2], "600 K": [4.4, 4.4, 4.3, 4.0], "900 K": [3.6, 3.6, 3.6, 3.4]}, "highest_power_factor_over_relaxation_time_1e10_W_per_m_K2_s": {"300 K": 11, "600 K": 14, "900 K": 13}, "doping_at_that_power_factor_per_cm3": {"300 K": 6e+20, "600 K": 9e+20, "900 K": 1e+21}, "seebeck_coefficient_at_that_power_factor_microvolt_per_K": {"300 K": 167, "600 K": 190, "900 K": 205}, "gap_of_these_bands_eV": 4.96}, "structure": {"cell": {"a": 7.774, "c": 6.648}, "sites": [["Ba", "1a", 0, 0, 0], ["Ba", "2d", "1/3", "2/3", 0.1062], ["Ge", "6g", 0.1624, 0.4035, 0.6176], ["O", "6g", 0.0218, 0.3168, 0.3913], ["O", "6g", 0.0469, 0.3571, 0.8454], ["N", "2d", "1/3", "2/3", 0.5621]], "relaxed_in": "r²SCAN", "starting_structure": "a guess, made by putting other elements into another crystal's structure, and relaxing or resizing it with learned potentials"}, "ground_state": {"method": "r²SCAN", "program": "dft", "energy_above_hull_meV_per_atom": 0, "magnetic_order": "none"}, "notes_on_the_results": {"notes": ["The bands are r²SCAN's, corrected by a fit to HSE06's own levels at 34 k-points. Near the edges the fit misses a point that is left out of it by about 2 meV, on average.", "The bands have a gap of 4.96 eV, against a gap of 3.89 eV in r²SCAN with spin–orbit coupling.", "Within 0.3 eV of their top, the valence bands have maxima at A (one valley), at L (3 valleys, 0.04 eV lower) and at A (one valley, 0.07 eV lower). Valleys with a barrier of under 15 meV between them count as one.", "The highest power factor is sought among the dopings of 10¹⁷ to 10²¹ per cm³ that give the coefficient the carriers' own sign, and leave the Fermi level within 0.5 eV of the gap. At 900 K it is still rising at one of those limits."]}, "run_times": {"this_property": ["r²SCAN+SOC single point with band energies, 5 runs (23 atoms, 36 k-points): from 14 s (bands at 4 k-points) to 45 s (bands at 63 k-points) on 16 vCPUs, summing to 2.2 min.", "Gaussian-process model of a hybrid's correction to the bands, 3 runs: 1 s each on 4 vCPUs (AMD EPYC), summing to 3 s.", "HSE06+SOC single point with band energies, 4 runs (23 atoms, 12 k-points, light settings): from 2.1 min (bands at 6 k-points) to 3.0 min (bands at 9 k-points) on 32 vCPUs (Intel Xeon), summing to 11 min.", "BoltzTraP2, band interpolation and Boltzmann transport (23 atoms, 15 bands, 64 irreducible k-points): 5 s on 4 vCPUs (AMD EPYC).", "BoltzTraP2, band interpolation and search for valleys (23 atoms, 15 bands, 64 irreducible k-points): 2 s on 4 vCPUs (AMD EPYC).", "Together these used 6.2 vCPU-hours."]}}